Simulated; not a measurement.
{"formula": "Pd8SiP2", "space_group": "C2/m", "property": "optical response and colour of a metal", "method": {"name": "r²SCAN", "program": "dft", "known_error": "In our tests on 21 metals, its reflectance near 633 nm missed the measured one by 4 percentage points in the median, but by 19 to 28 in copper, TiN and AuAl₂, and in an earlier test by 38 in VN."}, "notes": ["The spectrum is that of independent particles, without local fields or spin–orbit coupling. The free electrons' damping isn't calculated, but taken as 0.1 eV. The transitions between bands are smeared by 0.1 eV, and their lifetimes, which would smooth peaks and dips, are left out.", "A reflectance is a flat surface's at normal incidence, and the colour is that of its mirror reflection in daylight. They and ε are means over polarisations. The film is free-standing and has that mean ε, and the sunlight is AM1.5G. The sphere is far smaller than the wavelength, and a value for a range is a mean over photon energy.", "The lowest plasmon is taken as the first energy at which ε₁ rises through zero with an ε₂ under 2, or under 5 if that zero is sharp. The strongest peak of energy loss can lie far higher. Over 8 eV ε₁ often grazes zero, so the plasmon can be many eV wide, and another zero could have counted. Its energy hasn't been tested against measurement."], "structure": {"cell": {"a": 14.422, "b": 4.037, "c": 5.839, "beta": 111.47}, "sites": [["Pd", "4i", 0.0895, 0, 0.4572], ["Pd", "4i", 0.1767, 0, 0.9752], ["Pd", "4i", 0.3045, 0, 0.6798], ["Pd", "4i", 0.4648, 0, 0.1936], ["Si", "2a", 0, 0, 0], ["P", "4i", 0.327, 0, 0.3128]], "relaxed_in": "r²SCAN", "starting_structure": "a guess, made by putting other elements into a known structure and scaling its cell"}, "values": {"unscreened_plasma_energy_of_free_electrons_eV": 4.3, "least_unscreened_plasma_energy_over_polarisations_eV": 3.47, "polarisation_of_plasmon_and_onset": "in the direction in which the crystal conducts best", "lowest_plasmon_eV": 16.95, "interband_onset_eV": null, "reflectance_percent": {"450 nm": 48, "550 nm": 54, "633 nm": 55, "650 nm": 56}, "permittivity_at_633_nm": {"ε1": -1.6, "ε2": 20}, "interband_ε2": {"0.5 eV": 44, "0.75 eV": 26, "1 eV": 24, "1.25 eV": 29, "1.5 eV": 25, "2 eV": 19, "3 eV": 11, "5 eV": 7.3}, "plasmonic_quality_−ε1/ε2_at_633_nm": 0.08, "colour_CIELAB": {"L*": 78, "a*": -1, "b*": 6, "C*": 6}, "sunlight_absorbed_by_an_opaque_piece_percent": 43, "daylight_through_a_10_nm_film_percent": 26, "width_of_hyperbolic_range_eV": 0.0, "absorption_of_a_small_sphere_in_water_um2_per_um3": {"400 to 700 nm": 18, "700 to 1350 nm": 5.5}, "mean_interband_ε2_from_800_to_2500_nm": 28}, "ground_state": {"method": "r²SCAN", "program": "dft", "energy_above_hull_meV_per_atom": 42, "magnetic_order": "none"}, "notes_on_the_results": {"notes": ["The free electrons' plasma energy is 4.30 eV (4.8 along b, 4.5 along c and 3.5 perpendicular to the bc plane). The plasmon is given for light polarised in the direction in which the crystal conducts best. That polarisation's ε₁ first rises through zero at 1.11 eV, but with an ε₂ of 26 that is too damped to count as a plasmon. The lowest zero that is sharp, or has little loss, is the plasmon at 16.95 eV.", "For light polarised in the direction in which the crystal conducts best, the ε₂ of the transitions between bands is already over 1 at 0.3 eV, the lowest energy that is looked at, so no onset is given. A clear window, in which it stays under 1 just above the plasmon, is looked for only where the plasmon lies under 5 eV.", "At 633 nm, by axis, ε is −5.8 + 20i along c, −0.70 + 19i along b and 1.6 + 20i perpendicular to the bc plane. Depending on the polarisation, the reflectance runs from 52 to 60%, a contrast of 7 points by the unrounded values.", "The absorption of a small sphere of it in water has no strong, clear peak between 0.5 and 5 eV, but rises to 58 μm² per μm³ by 5 eV. The sphere's plasmon needs ε₁ near −3.5 and a small ε₂.", "From 2.85 eV to 5.22 eV, ε₁ is negative for one polarisation and positive for another, and that is the widest of several such stretches. But to count as hyperbolic it has to be larger in size than ε₂ in both, and no such range is 0.05 eV wide. Within that stretch it comes nearest at 4.46 eV, where ε is −0.98 + 7.4i at 31° from c and 1.0 + 8.0i at 53° from a."]}, "run_times": {"this_property": ["r²SCAN single point with independent-particle optics (11 atoms, 384 k-points, 169 bands, k·p interpolation between the k-points): 60 s on 16 vCPUs (AMD EPYC)."]}}